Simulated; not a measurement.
{"material": "amorphous Sc₀.₇Nb₀.₃O₁.₈ on GaN", "family": "amorphous insulators on GaN and silicon carbide", "design": {"channel": "GaN", "host": "Sc", "guest": "Nb", "share": 0.3, "nitrogen": 0}, "what": "one periodic stack of amorphous Sc₀.₇Nb₀.₃O₁.₈ and GaN(0001), with two interfaces", "formula": "Ga120Nb12Sc28H18N120O81", "method": "Quenched from the melt with the learned potential PET-MAD, and partly relaxed in r²SCAN with the channel's inner planes held. The barriers use this stack's line-up, HSE06 edges for the channel, and dielectric-dependent PBE0 edges for the vibrating glass. The channel is two mirrored halves, whose backs are capped with hydrogen and face each other across a gap.", "check_against_measurements": {"summary": "Barriers for holes were compared with 18 photoemission values from three groups, mostly of simple oxides on GaN. A change of insulator within one group's values was 0.63 eV off, against 1.03 eV for predicting no change, but among the metal oxides alone it was hardly better than predicting no change. Barriers for electrons failed the same check (1.6 eV off, no better than no change), and oxynitrides, the interface's own dipole and the other properties are unchecked.", "properties": {"barrier for holes": {"bar": "missed, with an error in a change of 0.63 eV, where 0.5 was allowed and predicting no change gives 1.03", "least_change_taken_as_resolved": "0.65 eV"}}, "failed": {"barrier for electrons": "an error in a change of 1.63 eV, against a bar of 0.50 and 1.60 for predicting no change"}}, "known_limit": "Against 12 measured cases on GaN and SiC, ten of this method's conduction edges were within about 0.8 eV, as often high as low. MgO's was about 3 eV too low, and that of an oxide of Al and Ti 1.5 eV too high. So a change in the barrier for electrons between insulators was no better than predicting none.", "caveats": ["By our own rule, a cell is partly crystallised if its cations' strongest Bragg peak is over half a perfect crystal's. Glassy ones have 0.15 to 0.4 of it, and some lie between.", "The hybrid's gaps of these glasses can miss those of real films by about 2 eV either way. Silica's is 9.9 eV against a measured 8.9 (Afanas'ev and Stesmans, 2000), and MgO's barriers on GaN are 2.3 eV for holes and 0.1 for electrons, against a measured 1.2 and 2.8 (Supardan and colleagues, 2019)."], "quench_ps": 13.8, "partly_crystallised": false, "strongest_bragg_peak_of_the_cations": 0.294, "barriers_ev": {"electrons": 1.089, "holes": 1.205}, "r2scan_gap_at_one_k_point_ev": 2.403, "largest_force_left_ev_angstrom": 0.452, "structure_from_learned_potential": {"lattice_angstrom": [[9.567, 5.524, 0.0], [-9.567, 5.524, 0.0], [0.0, 0.0, 47.34]], "sites_fractional": [["Ga", 0.0006, 0.4998, 0.5936], ["Ga", 0.1657, 0.8359, 0.5935], ["Ga", 0.9989, 0.0005, 0.592], ["Ga", 0.1666, 0.336, 0.5935], ["Ga", 0.3337, 0.6674, 0.5937], ["Ga", 0.3365, 0.1677, 0.5938], ["Ga", 0.4985, 0.4997, 0.5927], ["Ga", 0.6655, 0.8345, 0.5909], ["Ga", 0.4982, 0.9989, 0.5932], ["Ga", 0.667, 0.3371, 0.593], ["Ga", 0.8349, 0.6693, 0.5919], ["Ga", 0.8339, 0.1688, 0.5909], ["N", 0.167, 0.6688, 0.5807], ["N", 0.3325, 0.9999, 0.5794], ["N", 0.1682, 0.1681, 0.5805], ["N", 0.3334, 0.5018, 0.5793], ["N", 0.4985, 0.8335, 0.5789], ["N", 0.4993, 0.3346, 0.5789], ["N", 0.666, 0.6667, 0.5792], ["N", 0.833, 0.0011, 0.5783], ["N", 0.6647, 0.1675, 0.5801], ["N", 0.8355, 0.5024, 0.579], ["N", 0.001, 0.8353, 0.5787], ["N", 0.0004, 0.3348, 0.5786], ["Ga", 0.1667, 0.6668, 0.5386], ["Ga", 0.3329, 0.9997, 0.5382], ["Ga", 0.1676, 0.1674, 0.5385], ["Ga", 0.3335, 0.5004, 0.5381], ["Ga", 0.4993, 0.8331, 0.5378], ["Ga", 0.4998, 0.3334, 0.5379], ["Ga", 0.6665, 0.6662, 0.5377], ["Ga", 0.8336, 0.0002, 0.5373], ["Ga", 0.6657, 0.1666, 0.5381], ["Ga", 0.8337, 0.5, 0.538], ["Ga", 0.0004, 0.8335, 0.5377], ["Ga", 0.0004, 0.3339, 0.5377], ["N", 0.0, 0.5, 0.5243], ["N", 0.1667, 0.8333, 0.5243], ["N", 0.0, 0.0, 0.5243], ["N", 0.1667, 0.3333, 0.5243], ["N", 0.3333, 0.6667, 0.5243], ["N", 0.3333, 0.1667, 0.5243], ["N", 0.5, 0.5, 0.5243], ["N", 0.6667, 0.8333, 0.5243], ["N", 0.5, 0.0, 0.5243], ["N", 0.6667, 0.3333, 0.5243], ["N", 0.8333, 0.6667, 0.5243], ["N", 0.8333, 0.1667, 0.5243], ["Ga", 0.0, 0.5, 0.483], ["Ga", 0.1667, 0.8333, 0.483], ["Ga", 0.0, 0.0, 0.483], ["Ga", 0.1667, 0.3333, 0.483], ["Ga", 0.3333, 0.6667, 0.483], ["Ga", 0.3333, 0.1667, 0.483], ["Ga", 0.5, 0.5, 0.483], ["Ga", 0.6667, 0.8333, 0.483], ["Ga", 0.5, 0.0, 0.483], ["Ga", 0.6667, 0.3333, 0.483], ["Ga", 0.8333, 0.6667, 0.483], ["Ga", 0.8333, 0.1667, 0.483], ["N", 0.1667, 0.6667, 0.4694], ["N", 0.3333, 1.0, 0.4694], ["N", 0.1667, 0.1667, 0.4694], ["N", 0.3333, 0.5, 0.4694], ["N", 0.5, 0.8333, 0.4694], ["N", 0.5, 0.3333, 0.4694], ["N", 0.6667, 0.6667, 0.4694], ["N", 0.8333, 1.0, 0.4694], ["N", 0.6667, 0.1667, 0.4694], ["N", 0.8333, 0.5, 0.4694], ["N", 0.0, 0.8333, 0.4694], ["N", 1.0, 0.3333, 0.4694], ["Ga", 0.1667, 0.6667, 0.4281], ["Ga", 0.3333, 1.0, 0.4281], ["Ga", 0.1667, 0.1667, 0.4281], ["Ga", 0.3333, 0.5, 0.4281], ["Ga", 0.5, 0.8333, 0.4281], ["Ga", 0.5, 0.3333, 0.4281], ["Ga", 0.6667, 0.6667, 0.4281], ["Ga", 0.8333, 1.0, 0.4281], ["Ga", 0.6667, 0.1667, 0.4281], ["Ga", 0.8333, 0.5, 0.4281], ["Ga", 0.0, 0.8333, 0.4281], ["Ga", 1.0, 0.3333, 0.4281], ["N", 0.0, 0.5, 0.4146], ["N", 0.1667, 0.8333, 0.4146], ["N", 0.0, 0.0, 0.4146], ["N", 0.1667, 0.3333, 0.4146], ["N", 0.3333, 0.6667, 0.4146], ["N", 0.3333, 0.1667, 0.4146], ["N", 0.5, 0.5, 0.4146], ["N", 0.6667, 0.8333, 0.4146], ["N", 0.5, 0.0, 0.4146], ["N", 0.6667, 0.3333, 0.4146], ["N", 0.8333, 0.6667, 0.4146], ["N", 0.8333, 0.1667, 0.4146], ["Ga", 0.0, 0.5, 0.3732], ["Ga", 0.1667, 0.8333, 0.3732], ["Ga", 0.0, 0.0, 0.3732], ["Ga", 0.1667, 0.3333, 0.3732], ["Ga", 0.3333, 0.6667, 0.3732], ["Ga", 0.3333, 0.1667, 0.3732], ["Ga", 0.5, 0.5, 0.3732], ["Ga", 0.6667, 0.8333, 0.3732], ["Ga", 0.5, 0.0, 0.3732], ["Ga", 0.6667, 0.3333, 0.3732], ["Ga", 0.8333, 0.6667, 0.3732], ["Ga", 0.8333, 0.1667, 0.3732], ["N", 0.1667, 0.6667, 0.3597], ["N", 0.3333, 1.0, 0.3597], ["N", 0.1667, 0.1667, 0.3597], ["N", 0.3333, 0.5, 0.3597], ["N", 0.5, 0.8333, 0.3597], ["N", 0.5, 0.3333, 0.3597], ["N", 0.6667, 0.6667, 0.3597], ["N", 0.8333, 1.0, 0.3597], ["N", 0.6667, 0.1667, 0.3597], ["N", 0.8333, 0.5, 0.3597], ["N", 0.0, 0.8333, 0.3597], ["N", 1.0, 0.3333, 0.3597], ["H", 0.3333, 1.0, 0.3382], ["H", 0.1667, 0.1667, 0.3382], ["H", 0.3333, 0.5, 0.3382], ["H", 0.5, 0.8333, 0.3382], ["H", 0.6667, 0.6667, 0.3382], ["H", 0.6667, 0.1667, 0.3382], ["H", 0.8333, 0.5, 0.3382], ["H", 0.0, 0.8333, 0.3382], ["H", 1.0, 0.3333, 0.3382], ["Ga", 0.0006, 0.5006, 0.9985], ["Ga", 0.1615, 0.8334, 0.9974], ["Ga", 0.9975, 0.9989, 0.0022], ["Ga", 0.167, 0.3333, 0.0017], ["Ga", 0.3314, 0.6663, 0.0013], ["Ga", 0.3339, 0.168, 0.0005], ["Ga", 0.4996, 0.5, 0.0018], ["Ga", 0.6637, 0.8311, 0.9994], ["Ga", 0.497, 0.9991, 0.9981], ["Ga", 0.6664, 0.3329, 1.0], ["Ga", 0.8343, 0.6702, 0.0017], ["Ga", 0.8369, 0.168, 0.9991], ["N", 0.1639, 0.6688, 0.0127], ["N", 0.3307, 0.9975, 0.0121], ["N", 0.1677, 0.1661, 0.0142], ["N", 0.3335, 0.5003, 0.0145], ["N", 0.4985, 0.836, 0.0131], ["N", 0.5014, 0.3338, 0.0139], ["N", 0.6655, 0.6668, 0.0145], ["N", 0.8293, 0.9988, 0.0134], ["N", 0.6659, 0.164, 0.0122], ["N", 0.8328, 0.5, 0.0127], ["N", 0.0011, 0.8345, 0.0144], ["N", 0.0005, 0.3356, 0.0138], ["Ga", 0.1655, 0.667, 0.0542], ["Ga", 0.3325, 0.9986, 0.054], ["Ga", 0.1675, 0.1669, 0.0553], ["Ga", 0.3335, 0.5004, 0.0554], ["Ga", 0.5003, 0.8345, 0.0545], ["Ga", 0.5005, 0.3333, 0.0551], ["Ga", 0.6665, 0.6671, 0.0552], ["Ga", 0.8324, 0.9997, 0.0547], ["Ga", 0.6664, 0.1655, 0.0541], ["Ga", 0.8335, 0.4997, 0.0545], ["Ga", 0.0009, 0.8334, 0.0552], ["Ga", 0.9998, 0.3338, 0.0548], ["N", 0.0, 0.5, 0.0684], ["N", 0.1667, 0.8333, 0.0684], ["N", 0.0, 0.0, 0.0684], ["N", 0.1667, 0.3333, 0.0684], ["N", 0.3333, 0.6667, 0.0684], ["N", 0.3333, 0.1667, 0.0684], ["N", 0.5, 0.5, 0.0684], ["N", 0.6667, 0.8333, 0.0684], ["N", 0.5, 0.0, 0.0684], ["N", 0.6667, 0.3333, 0.0684], ["N", 0.8333, 0.6667, 0.0684], ["N", 0.8333, 0.1667, 0.0684], ["Ga", 0.0, 0.5, 0.1097], ["Ga", 0.1667, 0.8333, 0.1097], ["Ga", 0.0, 0.0, 0.1097], ["Ga", 0.1667, 0.3333, 0.1097], ["Ga", 0.3333, 0.6667, 0.1097], ["Ga", 0.3333, 0.1667, 0.1097], ["Ga", 0.5, 0.5, 0.1097], ["Ga", 0.6667, 0.8333, 0.1097], ["Ga", 0.5, 0.0, 0.1097], ["Ga", 0.6667, 0.3333, 0.1097], ["Ga", 0.8333, 0.6667, 0.1097], ["Ga", 0.8333, 0.1667, 0.1097], ["N", 0.1667, 0.6667, 0.1232], ["N", 0.3333, 1.0, 0.1232], ["N", 0.1667, 0.1667, 0.1232], ["N", 0.3333, 0.5, 0.1232], ["N", 0.5, 0.8333, 0.1232], ["N", 0.5, 0.3333, 0.1232], ["N", 0.6667, 0.6667, 0.1232], ["N", 0.8333, 1.0, 0.1232], ["N", 0.6667, 0.1667, 0.1232], ["N", 0.8333, 0.5, 0.1232], ["N", 0.0, 0.8333, 0.1232], ["N", 1.0, 0.3333, 0.1232], ["Ga", 0.1667, 0.6667, 0.1646], ["Ga", 0.3333, 1.0, 0.1646], ["Ga", 0.1667, 0.1667, 0.1646], ["Ga", 0.3333, 0.5, 0.1646], ["Ga", 0.5, 0.8333, 0.1646], ["Ga", 0.5, 0.3333, 0.1646], ["Ga", 0.6667, 0.6667, 0.1646], ["Ga", 0.8333, 1.0, 0.1646], ["Ga", 0.6667, 0.1667, 0.1646], ["Ga", 0.8333, 0.5, 0.1646], ["Ga", 0.0, 0.8333, 0.1646], ["Ga", 1.0, 0.3333, 0.1646], ["N", 0.0, 0.5, 0.1781], ["N", 0.1667, 0.8333, 0.1781], ["N", 0.0, 0.0, 0.1781], ["N", 0.1667, 0.3333, 0.1781], ["N", 0.3333, 0.6667, 0.1781], ["N", 0.3333, 0.1667, 0.1781], ["N", 0.5, 0.5, 0.1781], ["N", 0.6667, 0.8333, 0.1781], ["N", 0.5, 0.0, 0.1781], ["N", 0.6667, 0.3333, 0.1781], ["N", 0.8333, 0.6667, 0.1781], ["N", 0.8333, 0.1667, 0.1781], ["Ga", 0.0, 0.5, 0.2194], ["Ga", 0.1667, 0.8333, 0.2194], ["Ga", 0.0, 0.0, 0.2194], ["Ga", 0.1667, 0.3333, 0.2194], ["Ga", 0.3333, 0.6667, 0.2194], ["Ga", 0.3333, 0.1667, 0.2194], ["Ga", 0.5, 0.5, 0.2194], ["Ga", 0.6667, 0.8333, 0.2194], ["Ga", 0.5, 0.0, 0.2194], ["Ga", 0.6667, 0.3333, 0.2194], ["Ga", 0.8333, 0.6667, 0.2194], ["Ga", 0.8333, 0.1667, 0.2194], ["N", 0.1667, 0.6667, 0.233], ["N", 0.3333, 1.0, 0.233], ["N", 0.1667, 0.1667, 0.233], ["N", 0.3333, 0.5, 0.233], ["N", 0.5, 0.8333, 0.233], ["N", 0.5, 0.3333, 0.233], ["N", 0.6667, 0.6667, 0.233], ["N", 0.8333, 1.0, 0.233], ["N", 0.6667, 0.1667, 0.233], ["N", 0.8333, 0.5, 0.233], ["N", 0.0, 0.8333, 0.233], ["N", 1.0, 0.3333, 0.233], ["H", 0.3333, 1.0, 0.2545], ["H", 0.1667, 0.1667, 0.2545], ["H", 0.3333, 0.5, 0.2545], ["H", 0.5, 0.8333, 0.2545], ["H", 0.6667, 0.6667, 0.2545], ["H", 0.6667, 0.1667, 0.2545], ["H", 0.8333, 0.5, 0.2545], ["H", 0.0, 0.8333, 0.2545], ["H", 1.0, 0.3333, 0.2545], ["Nb", 0.5076, 0.1721, 0.9384], ["Sc", 0.7384, 0.9123, 0.7184], ["O", 0.6179, 0.6196, 0.8084], ["O", 0.9569, 0.1346, 0.6796], ["Nb", 0.6655, 0.6368, 0.9396], ["Sc", 0.8088, 0.6176, 0.7141], ["O", 0.967, 0.505, 0.81], ["O", 0.6817, 0.5222, 0.677], ["O", 0.4065, 0.4319, 0.8709], ["Sc", 0.8402, 0.509, 0.6526], ["O", 0.6946, 0.1304, 0.7275], ["Sc", 0.11, 0.6429, 0.9295], ["O", 0.6656, 0.2115, 0.9115], ["O", 0.1964, 0.3699, 0.9079], ["O", 0.9692, 0.9778, 0.6312], ["O", 0.5327, 0.2276, 0.8166], ["O", 0.1138, 0.7614, 0.8009], ["O", 0.3246, 0.6561, 0.9626], ["Sc", 0.7653, 0.3485, 0.8172], ["O", 0.5185, 0.6446, 0.9158], ["Nb", 0.9316, 0.6556, 0.7832], ["O", 0.3508, 0.3353, 0.679], ["O", 0.6566, 0.9122, 0.8026], ["O", 0.8691, 0.2646, 0.8521], ["O", 0.674, 0.3656, 0.6311], ["O", 0.5425, 0.568, 0.7562], ["O", 0.4565, 0.0011, 0.7756], ["O", 0.3491, 0.6721, 0.633], ["O", 0.0277, 0.675, 0.8586], ["Sc", 0.031, 0.1775, 0.9391], ["O", 0.6646, 0.84, 0.6305], ["O", 0.6671, 0.3109, 0.9603], ["O", 0.8423, 0.6805, 0.6313], ["O", 0.6848, 0.4089, 0.8559], ["Nb", 0.6838, 0.2585, 0.7044], ["O", 0.1033, 0.2283, 0.8601], ["O", 0.3236, 0.7575, 0.8357], ["O", 0.5025, 0.5031, 0.962], ["O", 0.9662, 0.4666, 0.9028], ["Sc", 0.0036, 0.337, 0.6575], ["O", 0.7059, 0.527, 0.9177], ["O", 0.377, 0.369, 0.8056], ["Sc", 0.6507, 0.0284, 0.7665], ["O", 0.7617, 0.1908, 0.7969], ["O", 0.6312, 0.8002, 0.9614], ["Sc", 0.492, 0.8154, 0.936], ["O", 0.819, 0.8225, 0.9192], ["O", 0.4228, 0.1956, 0.9048], ["O", 0.514, 0.1826, 0.6822], ["O", 0.8927, 0.8021, 0.7838], ["Sc", 0.2654, 0.2349, 0.8875], ["Nb", 0.542, 0.4583, 0.7834], ["Nb", 0.1266, 0.6536, 0.8313], ["O", 0.9537, 0.6417, 0.7461], ["O", 0.8322, 0.7039, 0.9634], ["Nb", 0.0133, 0.8535, 0.659], ["O", 0.1815, 0.3303, 0.9629], ["O", 0.1244, 0.1406, 0.7349], ["O", 0.1006, 0.0505, 0.9142], ["O", 0.4988, 0.5009, 0.6323], ["Sc", 0.1618, 0.2165, 0.6976], ["O", 0.7706, 0.7575, 0.7301], ["O", 0.8745, 0.1924, 0.9607], ["Sc", 0.8464, 0.3273, 0.9351], ["O", 0.5005, 0.6755, 0.6752], ["O", 0.9997, 0.006, 0.9634], ["Sc", 0.8392, 0.0933, 0.8194], ["O", 0.9941, 0.499, 0.9593], ["O", 0.9614, 0.6918, 0.6812], ["O", 0.2211, 0.0729, 0.7923], ["O", 0.3646, 0.8589, 0.6801], ["O", 0.0196, 0.1298, 0.8043], ["O", 0.5866, 0.8447, 0.7452], ["Sc", 0.0253, 0.0326, 0.7678], ["Nb", 0.8289, 0.0091, 0.6538], ["O", 0.8352, 0.0003, 0.7571], ["Sc", 0.8474, 0.5721, 0.8835], ["Nb", 0.028, 0.3333, 0.8758], ["Sc", 0.3229, 0.4994, 0.9407], ["O", 0.7119, 0.407, 0.7253], ["O", 0.8361, 0.3459, 0.6791], ["Sc", 0.686, 0.7744, 0.7719], ["O", 0.849, 0.1587, 0.6303], ["O", 0.741, 0.4857, 0.7898], ["Nb", 0.4765, 0.824, 0.6583], ["O", 0.5533, 0.0544, 0.8567], ["O", 0.988, 0.4852, 0.6325], ["Sc", 0.3223, 0.4833, 0.6598], ["O", 0.1565, 0.5053, 0.8574], ["O", 0.7581, 0.6798, 0.8684], ["O", 0.483, 0.2767, 0.7613], ["O", 0.4764, 0.9689, 0.6321], ["Sc", 0.5056, 0.3379, 0.6567], ["O", 0.9129, 0.2047, 0.9068], ["O", 0.6674, 0.9611, 0.6773], ["Sc", 0.5049, 0.2048, 0.8614], ["Sc", 0.5326, 0.8744, 0.8367], ["Sc", 0.5878, 0.5471, 0.8483], ["Sc", 0.6613, 0.6674, 0.6544], ["Sc", 0.3438, 0.0138, 0.6586], ["O", 0.487, 0.999, 0.9557], ["Sc", 0.3504, 0.5814, 0.8784], ["O", 0.1551, 0.8604, 0.6331], ["O", 0.1299, 0.8276, 0.9579], ["O", 0.1534, 0.0027, 0.6784], ["Sc", 0.7126, 0.0985, 0.8839], ["O", 0.2918, 0.6646, 0.9115], ["O", 0.1646, 0.357, 0.6317], ["Nb", 0.0044, 0.8767, 0.9337], ["O", 0.004, 0.7316, 0.9115], ["O", 0.5292, 0.7097, 0.8581], ["O", 0.3695, 0.1681, 0.632], ["O", 0.834, 0.8461, 0.6745], ["Nb", 0.4115, 0.1313, 0.7864], ["O", 0.6187, 0.9226, 0.9052], ["O", 0.1547, 0.401, 0.6856], ["O", 0.305, 0.1554, 0.8533], ["Sc", 0.2091, 0.2052, 0.8226], ["O", 0.3774, 0.1785, 0.9624], ["O", 0.7576, 0.9777, 0.8562], ["Sc", 0.7041, 0.8183, 0.8834]]}, "structure_after_r2scan": {"lattice_angstrom": [[9.567, 5.524, 0.0], [-9.567, 5.524, 0.0], [0.0, 0.0, 47.34]], "sites_fractional": [["Ga", 0.0003, 0.4969, 0.5939], ["Ga", 0.1654, 0.8326, 0.5938], ["Ga", 0.9994, 0.9972, 0.5923], ["Ga", 0.1675, 0.3339, 0.5933], ["Ga", 0.3347, 0.6648, 0.5938], ["Ga", 0.3367, 0.1645, 0.594], ["Ga", 0.4987, 0.4966, 0.593], ["Ga", 0.6661, 0.8319, 0.5912], ["Ga", 0.4985, 0.9961, 0.5932], ["Ga", 0.6674, 0.3348, 0.5933], ["Ga", 0.8354, 0.666, 0.5925], ["Ga", 0.8348, 0.166, 0.5909], ["N", 0.1674, 0.666, 0.5809], ["N", 0.3325, 0.9967, 0.5795], ["N", 0.1684, 0.1653, 0.5806], ["N", 0.3345, 0.4997, 0.5793], ["N", 0.4994, 0.8313, 0.5789], ["N", 0.4997, 0.3317, 0.5791], ["N", 0.6669, 0.6642, 0.5795], ["N", 0.8337, 0.9982, 0.5783], ["N", 0.6655, 0.1652, 0.5803], ["N", 0.8357, 0.4999, 0.5792], ["N", 0.0009, 0.8322, 0.5789], ["N", 0.0009, 0.3327, 0.5787], ["Ga", 0.1668, 0.6667, 0.5388], ["Ga", 0.333, 0.9996, 0.5383], ["Ga", 0.1674, 0.1669, 0.5386], ["Ga", 0.3337, 0.5002, 0.5382], ["Ga", 0.4994, 0.833, 0.5379], ["Ga", 0.4998, 0.3331, 0.5382], ["Ga", 0.6666, 0.6659, 0.5381], ["Ga", 0.8336, 0.9997, 0.5374], ["Ga", 0.666, 0.1665, 0.5383], ["Ga", 0.8339, 0.5, 0.5382], ["Ga", 0.0003, 0.8331, 0.5379], ["Ga", 0.0007, 0.334, 0.5378], ["N", 0.0, 0.5, 0.5243], ["N", 0.1667, 0.8333, 0.5243], ["N", 0.0, 0.0, 0.5243], ["N", 0.1667, 0.3333, 0.5243], ["N", 0.3333, 0.6667, 0.5243], ["N", 0.3333, 0.1667, 0.5243], ["N", 0.5, 0.5, 0.5243], ["N", 0.6667, 0.8333, 0.5243], ["N", 0.5, 0.0, 0.5243], ["N", 0.6667, 0.3333, 0.5243], ["N", 0.8333, 0.6667, 0.5243], ["N", 0.8333, 0.1667, 0.5243], ["Ga", 0.0, 0.5, 0.483], ["Ga", 0.1667, 0.8333, 0.483], ["Ga", 0.0, 0.0, 0.483], ["Ga", 0.1667, 0.3333, 0.483], ["Ga", 0.3333, 0.6667, 0.483], ["Ga", 0.3333, 0.1667, 0.483], ["Ga", 0.5, 0.5, 0.483], ["Ga", 0.6667, 0.8333, 0.483], ["Ga", 0.5, 0.0, 0.483], ["Ga", 0.6667, 0.3333, 0.483], ["Ga", 0.8333, 0.6667, 0.483], ["Ga", 0.8333, 0.1667, 0.483], ["N", 0.1667, 0.6667, 0.4694], ["N", 0.3333, 1.0, 0.4694], ["N", 0.1667, 0.1667, 0.4694], ["N", 0.3333, 0.5, 0.4694], ["N", 0.5, 0.8333, 0.4694], ["N", 0.5, 0.3333, 0.4694], ["N", 0.6667, 0.6667, 0.4694], ["N", 0.8333, 1.0, 0.4694], ["N", 0.6667, 0.1667, 0.4694], ["N", 0.8333, 0.5, 0.4694], ["N", 0.0, 0.8333, 0.4694], ["N", 1.0, 0.3333, 0.4694], ["Ga", 0.1667, 0.6667, 0.4281], ["Ga", 0.3333, 1.0, 0.4281], ["Ga", 0.1667, 0.1667, 0.4281], ["Ga", 0.3333, 0.5, 0.4281], ["Ga", 0.5, 0.8333, 0.4281], ["Ga", 0.5, 0.3333, 0.4281], ["Ga", 0.6667, 0.6667, 0.4281], ["Ga", 0.8333, 1.0, 0.4281], ["Ga", 0.6667, 0.1667, 0.4281], ["Ga", 0.8333, 0.5, 0.4281], ["Ga", 0.0, 0.8333, 0.4281], ["Ga", 1.0, 0.3333, 0.4281], ["N", 0.0, 0.5, 0.4146], ["N", 0.1667, 0.8333, 0.4146], ["N", 0.0, 0.0, 0.4146], ["N", 0.1667, 0.3333, 0.4146], ["N", 0.3333, 0.6667, 0.4146], ["N", 0.3333, 0.1667, 0.4146], ["N", 0.5, 0.5, 0.4146], ["N", 0.6667, 0.8333, 0.4146], ["N", 0.5, 0.0, 0.4146], ["N", 0.6667, 0.3333, 0.4146], ["N", 0.8333, 0.6667, 0.4146], ["N", 0.8333, 0.1667, 0.4146], ["Ga", 0.0, 0.5, 0.3732], ["Ga", 0.1667, 0.8333, 0.3732], ["Ga", 0.0, 0.0, 0.3732], ["Ga", 0.1667, 0.3333, 0.3732], ["Ga", 0.3333, 0.6667, 0.3732], ["Ga", 0.3333, 0.1667, 0.3732], ["Ga", 0.5, 0.5, 0.3732], ["Ga", 0.6667, 0.8333, 0.3732], ["Ga", 0.5, 0.0, 0.3732], ["Ga", 0.6667, 0.3333, 0.3732], ["Ga", 0.8333, 0.6667, 0.3732], ["Ga", 0.8333, 0.1667, 0.3732], ["N", 0.1667, 0.6667, 0.3597], ["N", 0.3333, 1.0, 0.3597], ["N", 0.1667, 0.1667, 0.3597], ["N", 0.3333, 0.5, 0.3597], ["N", 0.5, 0.8333, 0.3597], ["N", 0.5, 0.3333, 0.3597], ["N", 0.6667, 0.6667, 0.3597], ["N", 0.8333, 1.0, 0.3597], ["N", 0.6667, 0.1667, 0.3597], ["N", 0.8333, 0.5, 0.3597], ["N", 0.0, 0.8333, 0.3597], ["N", 1.0, 0.3333, 0.3597], ["H", 0.3333, 1.0, 0.3382], ["H", 0.1667, 0.1667, 0.3382], ["H", 0.3333, 0.5, 0.3382], ["H", 0.5, 0.8333, 0.3382], ["H", 0.6667, 0.6667, 0.3382], ["H", 0.6667, 0.1667, 0.3382], ["H", 0.8333, 0.5, 0.3382], ["H", 0.0, 0.8333, 0.3382], ["H", 1.0, 0.3333, 0.3382], ["Ga", 0.001, 0.5014, 0.9982], ["Ga", 0.1621, 0.8344, 0.9972], ["Ga", 0.9986, 0.0003, 0.0017], ["Ga", 0.1684, 0.3355, 0.0011], ["Ga", 0.3321, 0.667, 0.0004], ["Ga", 0.3347, 0.1688, 0.0003], ["Ga", 0.5002, 0.5013, 0.001], ["Ga", 0.6648, 0.8323, 0.9992], ["Ga", 0.498, 0.0004, 0.998], ["Ga", 0.6673, 0.3338, 0.9999], ["Ga", 0.8348, 0.6714, 0.0013], ["Ga", 0.8384, 0.1696, 0.9989], ["N", 0.1649, 0.6697, 0.0124], ["N", 0.3315, 0.9984, 0.0121], ["N", 0.1685, 0.1678, 0.0138], ["N", 0.3348, 0.502, 0.0142], ["N", 0.499, 0.8366, 0.0128], ["N", 0.5022, 0.3353, 0.0136], ["N", 0.666, 0.6676, 0.0142], ["N", 0.8306, 0.0001, 0.0133], ["N", 0.6669, 0.1653, 0.0121], ["N", 0.8336, 0.5012, 0.0126], ["N", 0.0017, 0.8356, 0.0142], ["N", 0.002, 0.3372, 0.0137], ["Ga", 0.1659, 0.6672, 0.054], ["Ga", 0.3328, 0.9988, 0.054], ["Ga", 0.1673, 0.167, 0.055], ["Ga", 0.3336, 0.5004, 0.0551], ["Ga", 0.5001, 0.8343, 0.0543], ["Ga", 0.5006, 0.3338, 0.0549], ["Ga", 0.6666, 0.6671, 0.055], ["Ga", 0.8324, 1.0, 0.0546], ["Ga", 0.6666, 0.1658, 0.0541], ["Ga", 0.8337, 0.5, 0.0544], ["Ga", 0.001, 0.8337, 0.0551], ["Ga", 0.0001, 0.3341, 0.0546], ["N", 0.0, 0.5, 0.0684], ["N", 0.1667, 0.8333, 0.0684], ["N", 0.0, 0.0, 0.0684], ["N", 0.1667, 0.3333, 0.0684], ["N", 0.3333, 0.6667, 0.0684], ["N", 0.3333, 0.1667, 0.0684], ["N", 0.5, 0.5, 0.0684], ["N", 0.6667, 0.8333, 0.0684], ["N", 0.5, 0.0, 0.0684], ["N", 0.6667, 0.3333, 0.0684], ["N", 0.8333, 0.6667, 0.0684], ["N", 0.8333, 0.1667, 0.0684], ["Ga", 0.0, 0.5, 0.1097], ["Ga", 0.1667, 0.8333, 0.1097], ["Ga", 0.0, 0.0, 0.1097], ["Ga", 0.1667, 0.3333, 0.1097], ["Ga", 0.3333, 0.6667, 0.1097], ["Ga", 0.3333, 0.1667, 0.1097], ["Ga", 0.5, 0.5, 0.1097], ["Ga", 0.6667, 0.8333, 0.1097], ["Ga", 0.5, 0.0, 0.1097], ["Ga", 0.6667, 0.3333, 0.1097], ["Ga", 0.8333, 0.6667, 0.1097], ["Ga", 0.8333, 0.1667, 0.1097], ["N", 0.1667, 0.6667, 0.1232], ["N", 0.3333, 1.0, 0.1232], ["N", 0.1667, 0.1667, 0.1232], ["N", 0.3333, 0.5, 0.1232], ["N", 0.5, 0.8333, 0.1232], ["N", 0.5, 0.3333, 0.1232], ["N", 0.6667, 0.6667, 0.1232], ["N", 0.8333, 1.0, 0.1232], ["N", 0.6667, 0.1667, 0.1232], ["N", 0.8333, 0.5, 0.1232], ["N", 0.0, 0.8333, 0.1232], ["N", 1.0, 0.3333, 0.1232], ["Ga", 0.1667, 0.6667, 0.1646], ["Ga", 0.3333, 1.0, 0.1646], ["Ga", 0.1667, 0.1667, 0.1646], ["Ga", 0.3333, 0.5, 0.1646], ["Ga", 0.5, 0.8333, 0.1646], ["Ga", 0.5, 0.3333, 0.1646], ["Ga", 0.6667, 0.6667, 0.1646], ["Ga", 0.8333, 1.0, 0.1646], ["Ga", 0.6667, 0.1667, 0.1646], ["Ga", 0.8333, 0.5, 0.1646], ["Ga", 0.0, 0.8333, 0.1646], ["Ga", 1.0, 0.3333, 0.1646], ["N", 0.0, 0.5, 0.1781], ["N", 0.1667, 0.8333, 0.1781], ["N", 0.0, 0.0, 0.1781], ["N", 0.1667, 0.3333, 0.1781], ["N", 0.3333, 0.6667, 0.1781], ["N", 0.3333, 0.1667, 0.1781], ["N", 0.5, 0.5, 0.1781], ["N", 0.6667, 0.8333, 0.1781], ["N", 0.5, 0.0, 0.1781], ["N", 0.6667, 0.3333, 0.1781], ["N", 0.8333, 0.6667, 0.1781], ["N", 0.8333, 0.1667, 0.1781], ["Ga", 0.0, 0.5, 0.2194], ["Ga", 0.1667, 0.8333, 0.2194], ["Ga", 0.0, 0.0, 0.2194], ["Ga", 0.1667, 0.3333, 0.2194], ["Ga", 0.3333, 0.6667, 0.2194], ["Ga", 0.3333, 0.1667, 0.2194], ["Ga", 0.5, 0.5, 0.2194], ["Ga", 0.6667, 0.8333, 0.2194], ["Ga", 0.5, 0.0, 0.2194], ["Ga", 0.6667, 0.3333, 0.2194], ["Ga", 0.8333, 0.6667, 0.2194], ["Ga", 0.8333, 0.1667, 0.2194], ["N", 0.1667, 0.6667, 0.233], ["N", 0.3333, 1.0, 0.233], ["N", 0.1667, 0.1667, 0.233], ["N", 0.3333, 0.5, 0.233], ["N", 0.5, 0.8333, 0.233], ["N", 0.5, 0.3333, 0.233], ["N", 0.6667, 0.6667, 0.233], ["N", 0.8333, 1.0, 0.233], ["N", 0.6667, 0.1667, 0.233], ["N", 0.8333, 0.5, 0.233], ["N", 0.0, 0.8333, 0.233], ["N", 1.0, 0.3333, 0.233], ["H", 0.3333, 1.0, 0.2545], ["H", 0.1667, 0.1667, 0.2545], ["H", 0.3333, 0.5, 0.2545], ["H", 0.5, 0.8333, 0.2545], ["H", 0.6667, 0.6667, 0.2545], ["H", 0.6667, 0.1667, 0.2545], ["H", 0.8333, 0.5, 0.2545], ["H", 0.0, 0.8333, 0.2545], ["H", 1.0, 0.3333, 0.2545], ["Nb", 0.5093, 0.1743, 0.9384], ["Sc", 0.7327, 0.9017, 0.7192], ["O", 0.6085, 0.5881, 0.8037], ["O", 0.9636, 0.1294, 0.6791], ["Nb", 0.668, 0.6386, 0.9388], ["Sc", 0.7774, 0.5859, 0.7177], ["O", 0.9745, 0.4957, 0.8127], ["O", 0.6752, 0.5118, 0.6781], ["O", 0.3995, 0.4419, 0.8675], ["Sc", 0.8383, 0.4972, 0.6544], ["O", 0.6883, 0.0958, 0.728], ["Sc", 0.1095, 0.6391, 0.9285], ["O", 0.6632, 0.2102, 0.911], ["O", 0.1877, 0.3546, 0.908], ["O", 0.9693, 0.969, 0.6312], ["O", 0.5438, 0.24, 0.8184], ["O", 0.1319, 0.7432, 0.7985], ["O", 0.3271, 0.6578, 0.9617], ["Sc", 0.7764, 0.3352, 0.8207], ["O", 0.5243, 0.6483, 0.9148], ["Nb", 0.9419, 0.6366, 0.783], ["O", 0.3512, 0.3286, 0.6789], ["O", 0.686, 0.9011, 0.8036], ["O", 0.8734, 0.2606, 0.8532], ["O", 0.6735, 0.361, 0.6314], ["O", 0.596, 0.5232, 0.7491], ["O", 0.4796, 0.9688, 0.7936], ["O", 0.3541, 0.6678, 0.6328], ["O", 0.031, 0.683, 0.8573], ["Sc", 0.0346, 0.1794, 0.9388], ["O", 0.6657, 0.8344, 0.6308], ["O", 0.6682, 0.3124, 0.9601], ["O", 0.8411, 0.6705, 0.632], ["O", 0.6964, 0.4078, 0.8576], ["Nb", 0.6803, 0.2245, 0.7035], ["O", 0.1042, 0.2227, 0.8586], ["O", 0.3311, 0.7469, 0.8415], ["O", 0.5033, 0.5071, 0.9613], ["O", 0.9688, 0.4665, 0.903], ["Sc", 0.0062, 0.3302, 0.6571], ["O", 0.7078, 0.5278, 0.9171], ["O", 0.3779, 0.3408, 0.7971], ["Sc", 0.6655, 0.0137, 0.7693], ["O", 0.7715, 0.177, 0.7993], ["O", 0.6357, 0.8049, 0.9611], ["Sc", 0.4963, 0.8182, 0.9361], ["O", 0.8207, 0.8222, 0.9185], ["O", 0.4255, 0.2035, 0.9053], ["O", 0.5129, 0.1668, 0.6816], ["O", 0.9006, 0.7809, 0.7842], ["Sc", 0.2695, 0.2389, 0.886], ["Nb", 0.5588, 0.4211, 0.7807], ["Nb", 0.1325, 0.6499, 0.8326], ["O", 0.9425, 0.6147, 0.7458], ["O", 0.833, 0.7032, 0.963], ["Nb", 0.0082, 0.8379, 0.6602], ["O", 0.1846, 0.3367, 0.9623], ["O", 0.1335, 0.1342, 0.7351], ["O", 0.1027, 0.0498, 0.9136], ["O", 0.4997, 0.4943, 0.6326], ["Sc", 0.165, 0.2129, 0.6979], ["O", 0.7817, 0.7584, 0.7303], ["O", 0.8764, 0.1939, 0.9607], ["Sc", 0.8474, 0.3276, 0.9348], ["O", 0.504, 0.6727, 0.6756], ["O", 0.0016, 0.0075, 0.963], ["Sc", 0.8587, 0.0858, 0.821], ["O", 0.9935, 0.4994, 0.9591], ["O", 0.9543, 0.6778, 0.6821], ["O", 0.233, 0.0488, 0.7946], ["O", 0.365, 0.8511, 0.6799], ["O", 0.0325, 0.1178, 0.8027], ["O", 0.5883, 0.8225, 0.7486], ["Sc", 0.0295, 0.018, 0.7663], ["Nb", 0.8331, 0.0032, 0.6538], ["O", 0.8421, 0.9918, 0.7566], ["Sc", 0.8484, 0.5735, 0.8824], ["Nb", 0.0343, 0.3273, 0.8766], ["Sc", 0.3242, 0.5026, 0.9383], ["O", 0.7085, 0.3711, 0.7241], ["O", 0.8304, 0.3224, 0.678], ["Sc", 0.6982, 0.756, 0.7721], ["O", 0.8527, 0.1517, 0.6299], ["O", 0.7541, 0.4656, 0.791], ["Nb", 0.4804, 0.8203, 0.6582], ["O", 0.5615, 0.0603, 0.8558], ["O", 0.9855, 0.4786, 0.6327], ["Sc", 0.3243, 0.4791, 0.66], ["O", 0.1504, 0.4982, 0.8566], ["O", 0.7574, 0.6771, 0.8668], ["O", 0.5007, 0.2218, 0.7631], ["O", 0.4768, 0.9629, 0.632], ["Sc", 0.5044, 0.3273, 0.6572], ["O", 0.9108, 0.2015, 0.9071], ["O", 0.6703, 0.9602, 0.6772], ["Sc", 0.5181, 0.2123, 0.8637], ["Sc", 0.5408, 0.8872, 0.8328], ["Sc", 0.5852, 0.5511, 0.846], ["Sc", 0.6619, 0.6595, 0.6547], ["Sc", 0.3386, 0.0023, 0.6585], ["O", 0.4907, 0.0008, 0.9559], ["Sc", 0.3547, 0.6066, 0.873], ["O", 0.1511, 0.8487, 0.6333], ["O", 0.1317, 0.8297, 0.9579], ["O", 0.1518, 0.9886, 0.6787], ["Sc", 0.7154, 0.0968, 0.8839], ["O", 0.2897, 0.6553, 0.9101], ["O", 0.1681, 0.3542, 0.6315], ["Nb", 0.0069, 0.8774, 0.9333], ["O", 0.0069, 0.7326, 0.9112], ["O", 0.5427, 0.7156, 0.8542], ["O", 0.3676, 0.1598, 0.6321], ["O", 0.8326, 0.8394, 0.6743], ["Nb", 0.4224, 0.1021, 0.7926], ["O", 0.6129, 0.9178, 0.9039], ["O", 0.1567, 0.3967, 0.6854], ["O", 0.3186, 0.1619, 0.8531], ["Sc", 0.2211, 0.1975, 0.8202], ["O", 0.3777, 0.1783, 0.9623], ["O", 0.764, 0.9792, 0.8571], ["Sc", 0.7043, 0.8157, 0.8827]]}, "definitions": "The barrier for holes is the channel's valence edge less the insulator's, and that for electrons is the insulator's conduction edge less the channel's. By our own rule, the glass's valence edge passes over one filled level for every 20 anions, which in oxides usually puts it 0.2 to 0.7 eV under the highest, and with nitrogen can put it further. Its conduction edge passes over up to as many empty levels that are spread over fewer than ten atoms.", "run_times": ["r²SCAN and HSE06 on the channel's crystal (4 atoms): 11 s on 16 vCPUs (Intel Xeon).", "melt, quench and vibrations of the glass with PET-MAD, 6 runs (101 atoms): 1,791 to 2,035 s each on 4 vCPUs (AMD EPYC).", "r²SCAN relaxation of the glass in the DFT code, 6 runs (101 atoms): 154 to 974 s each on 16 vCPUs (AMD EPYC, Intel Xeon).", "levels of the glass in the DFT code, once with HSE06 and twice with dielectric-dependent PBE0, 6 runs (101 atoms): 238 to 1,320 s each on 16 vCPUs (AMD EPYC, Intel Xeon).", "melt and quench of the insulator on the channel with PET-MAD, 10 runs (289 atoms): 1,295 to 3,880 s each on 16 vCPUs (AMD EPYC).", "r²SCAN relaxation of the stack in the DFT code, 10 runs (379 atoms): 426 to 874 s each on 16 vCPUs (AMD EPYC, Intel Xeon)."]}